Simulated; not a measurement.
{"material": "amorphous Zr₀.₈Dy₀.₂O₁.₉ on GaN", "family": "amorphous insulators on GaN and silicon carbide", "design": {"channel": "GaN", "host": "Zr", "guest": "Dy", "share": 0.2, "nitrogen": 0}, "what": "one periodic stack of amorphous Zr₀.₈Dy₀.₂O₁.₉ and GaN(0001), with two interfaces", "formula": "Dy8Ga120Zr32H18N120O85", "method": "Quenched from the melt with the learned potential PET-MAD, and partly relaxed in r²SCAN (our DFT code) with the channel's inner planes held. The barriers use this stack's line-up, HSE06 edges for the channel, and dielectric-dependent PBE0 edges for the vibrating glass. The channel is two mirrored halves, whose backs are capped with hydrogen and face each other across a gap.", "check_against_measurements": {"summary": "Barriers for holes were compared with 18 photoemission values from three groups, mostly of simple oxides on GaN. A change of insulator within one group's values was 0.63 eV off, against 1.03 eV for predicting no change, but among the metal oxides alone it was hardly better than predicting no change. Barriers for electrons failed the same check (1.6 eV off, no better than no change), and oxynitrides, the interface's own dipole and the other properties are unchecked.", "properties": {"barrier for holes": {"bar": "missed, with an error in a change of 0.63 eV, where 0.5 was allowed and predicting no change gives 1.03", "least_change_taken_as_resolved": "0.65 eV"}}, "failed": {"barrier for electrons": "an error in a change of 1.63 eV, against a bar of 0.50 and 1.60 for predicting no change"}}, "known_limit": "Against 12 measured cases on GaN and SiC, ten of this method's conduction edges were within about 0.8 eV, as often high as low. MgO's was about 3 eV too low, and that of an oxide of Al and Ti 1.5 eV too high. So a change in the barrier for electrons between insulators was no better than predicting none. Where our DFT code holds a lanthanide's 4f shell in the core, it uses pslibrary's PAW files with an added f projector. That projector was set by agreement with VASP, so a repeat in VASP isn't wholly independent.", "caveats": ["The learned potential treated Dy as Y. DFT has Dy with its 4f shell in the core, so the edges leave out any 4f levels.", "By our own rule, a cell is partly crystallised if its cations' strongest Bragg peak is over half a perfect crystal's. Glassy ones have 0.15 to 0.4 of it, and some lie between.", "The hybrid's gaps of these glasses can miss those of real films by about 2 eV either way. Silica's is 9.9 eV against a measured 8.9 (Afanas'ev and Stesmans, 2000), and MgO's barriers on GaN are 2.3 eV for holes and 0.1 for electrons, against a measured 1.2 and 2.8 (Supardan and colleagues, 2019)."], "against_photoemission": "This very pair wasn't compared. In the check's ZrO₂ on GaN, the insulator's conduction edge over the channel's valence edge is 0.32 eV below one group's measured value, and the barrier for holes is 0.75 eV above one group's measured value. This design may miss by another amount.", "quench_ps": 13.8, "partly_crystallised": false, "strongest_bragg_peak_of_the_cations": 0.284, "barriers_ev": {"electrons": 1.327, "holes": 1.092}, "r2scan_gap_at_one_k_point_ev": 2.302, "largest_force_left_ev_angstrom": 0.111, "structure_from_learned_potential": {"lattice_angstrom": [[9.567, 5.524, 0.0], [-9.567, 5.524, 0.0], [0.0, 0.0, 47.194]], "sites_fractional": [["Ga", 0.0008, 0.5014, 0.5932], ["Ga", 0.1681, 0.8357, 0.5958], ["Ga", 0.997, 0.999, 0.5983], ["Ga", 0.1653, 0.3317, 0.5929], ["Ga", 0.333, 0.6661, 0.5947], ["Ga", 0.3325, 0.1658, 0.5949], ["Ga", 0.5008, 0.4988, 0.5929], ["Ga", 0.6676, 0.8353, 0.5971], ["Ga", 0.4988, 0.9968, 0.5953], ["Ga", 0.662, 0.3263, 0.5907], ["Ga", 0.835, 0.6651, 0.5931], ["Ga", 0.8337, 0.1678, 0.596], ["N", 0.1675, 0.6696, 0.581], ["N", 0.3339, 0.0, 0.5817], ["N", 0.1631, 0.1626, 0.5816], ["N", 0.3333, 0.4992, 0.5807], ["N", 0.5015, 0.8325, 0.5812], ["N", 0.4961, 0.3305, 0.5794], ["N", 0.6681, 0.6688, 0.5818], ["N", 0.8333, 0.001, 0.5823], ["N", 0.6663, 0.1607, 0.5806], ["N", 0.8317, 0.4963, 0.5799], ["N", 0.0007, 0.8352, 0.582], ["N", 0.9987, 0.3329, 0.5809], ["Ga", 0.1674, 0.6678, 0.5396], ["Ga", 0.3337, 1.0, 0.54], ["Ga", 0.1656, 0.1651, 0.54], ["Ga", 0.3333, 0.5003, 0.5393], ["Ga", 0.5009, 0.8336, 0.54], ["Ga", 0.4987, 0.3326, 0.5387], ["Ga", 0.667, 0.668, 0.5398], ["Ga", 0.8336, 0.0001, 0.5407], ["Ga", 0.6668, 0.1646, 0.5394], ["Ga", 0.8335, 0.4998, 0.5388], ["Ga", 0.0009, 0.8348, 0.5402], ["Ga", 0.9991, 0.3327, 0.5394], ["N", 0.0, 0.5, 0.5259], ["N", 0.1667, 0.8333, 0.5259], ["N", 0.0, 0.0, 0.5259], ["N", 0.1667, 0.3333, 0.5259], ["N", 0.3333, 0.6667, 0.5259], ["N", 0.3333, 0.1667, 0.5259], ["N", 0.5, 0.5, 0.5259], ["N", 0.6667, 0.8333, 0.5259], ["N", 0.5, 0.0, 0.5259], ["N", 0.6667, 0.3333, 0.5259], ["N", 0.8333, 0.6667, 0.5259], ["N", 0.8333, 0.1667, 0.5259], ["Ga", 0.0, 0.5, 0.4844], ["Ga", 0.1667, 0.8333, 0.4844], ["Ga", 0.0, 0.0, 0.4844], ["Ga", 0.1667, 0.3333, 0.4844], ["Ga", 0.3333, 0.6667, 0.4844], ["Ga", 0.3333, 0.1667, 0.4844], ["Ga", 0.5, 0.5, 0.4844], ["Ga", 0.6667, 0.8333, 0.4844], ["Ga", 0.5, 0.0, 0.4844], ["Ga", 0.6667, 0.3333, 0.4844], ["Ga", 0.8333, 0.6667, 0.4844], ["Ga", 0.8333, 0.1667, 0.4844], ["N", 0.1667, 0.6667, 0.4709], ["N", 0.3333, 1.0, 0.4709], ["N", 0.1667, 0.1667, 0.4709], ["N", 0.3333, 0.5, 0.4709], ["N", 0.5, 0.8333, 0.4709], ["N", 0.5, 0.3333, 0.4709], ["N", 0.6667, 0.6667, 0.4709], ["N", 0.8333, 1.0, 0.4709], ["N", 0.6667, 0.1667, 0.4709], ["N", 0.8333, 0.5, 0.4709], ["N", 0.0, 0.8333, 0.4709], ["N", 1.0, 0.3333, 0.4709], ["Ga", 0.1667, 0.6667, 0.4294], ["Ga", 0.3333, 1.0, 0.4294], ["Ga", 0.1667, 0.1667, 0.4294], ["Ga", 0.3333, 0.5, 0.4294], ["Ga", 0.5, 0.8333, 0.4294], ["Ga", 0.5, 0.3333, 0.4294], ["Ga", 0.6667, 0.6667, 0.4294], ["Ga", 0.8333, 1.0, 0.4294], ["Ga", 0.6667, 0.1667, 0.4294], ["Ga", 0.8333, 0.5, 0.4294], ["Ga", 0.0, 0.8333, 0.4294], ["Ga", 1.0, 0.3333, 0.4294], ["N", 0.0, 0.5, 0.4159], ["N", 0.1667, 0.8333, 0.4159], ["N", 0.0, 0.0, 0.4159], ["N", 0.1667, 0.3333, 0.4159], ["N", 0.3333, 0.6667, 0.4159], ["N", 0.3333, 0.1667, 0.4159], ["N", 0.5, 0.5, 0.4159], ["N", 0.6667, 0.8333, 0.4159], ["N", 0.5, 0.0, 0.4159], ["N", 0.6667, 0.3333, 0.4159], ["N", 0.8333, 0.6667, 0.4159], ["N", 0.8333, 0.1667, 0.4159], ["Ga", 0.0, 0.5, 0.3744], ["Ga", 0.1667, 0.8333, 0.3744], ["Ga", 0.0, 0.0, 0.3744], ["Ga", 0.1667, 0.3333, 0.3744], ["Ga", 0.3333, 0.6667, 0.3744], ["Ga", 0.3333, 0.1667, 0.3744], ["Ga", 0.5, 0.5, 0.3744], ["Ga", 0.6667, 0.8333, 0.3744], ["Ga", 0.5, 0.0, 0.3744], ["Ga", 0.6667, 0.3333, 0.3744], ["Ga", 0.8333, 0.6667, 0.3744], ["Ga", 0.8333, 0.1667, 0.3744], ["N", 0.1667, 0.6667, 0.3608], ["N", 0.3333, 1.0, 0.3608], ["N", 0.1667, 0.1667, 0.3608], ["N", 0.3333, 0.5, 0.3608], ["N", 0.5, 0.8333, 0.3608], ["N", 0.5, 0.3333, 0.3608], ["N", 0.6667, 0.6667, 0.3608], ["N", 0.8333, 1.0, 0.3608], ["N", 0.6667, 0.1667, 0.3608], ["N", 0.8333, 0.5, 0.3608], ["N", 0.0, 0.8333, 0.3608], ["N", 1.0, 0.3333, 0.3608], ["H", 0.3333, 1.0, 0.3392], ["H", 0.1667, 0.1667, 0.3392], ["H", 0.3333, 0.5, 0.3392], ["H", 0.5, 0.8333, 0.3392], ["H", 0.6667, 0.6667, 0.3392], ["H", 0.6667, 0.1667, 0.3392], ["H", 0.8333, 0.5, 0.3392], ["H", 0.0, 0.8333, 0.3392], ["H", 1.0, 0.3333, 0.3392], ["Ga", 0.9972, 0.4995, 0.0017], ["Ga", 0.1642, 0.8335, 0.9996], ["Ga", 0.9962, 0.0008, 0.9994], ["Ga", 0.1617, 0.3335, 0.0018], ["Ga", 0.3326, 0.6676, 0.0009], ["Ga", 0.335, 0.1687, 0.9989], ["Ga", 0.4986, 0.4998, 0.9997], ["Ga", 0.6634, 0.8347, 0.0012], ["Ga", 0.4994, 0.9997, 0.9992], ["Ga", 0.6652, 0.3309, 0.9997], ["Ga", 0.8297, 0.6673, 0.0016], ["Ga", 0.8309, 0.1659, 0.0011], ["N", 0.1653, 0.6677, 0.0138], ["N", 0.3332, 0.001, 0.0129], ["N", 0.1664, 0.1663, 0.0125], ["N", 0.3317, 0.4994, 0.0136], ["N", 0.497, 0.8344, 0.0139], ["N", 0.4999, 0.3332, 0.0136], ["N", 0.663, 0.667, 0.0139], ["N", 0.8311, 0.0001, 0.0143], ["N", 0.6637, 0.1649, 0.0136], ["N", 0.8294, 0.4993, 0.0136], ["N", 0.9984, 0.8353, 0.0133], ["N", 0.9948, 0.3327, 0.015], ["Ga", 0.1669, 0.6673, 0.0551], ["Ga", 0.3338, 0.0004, 0.0544], ["Ga", 0.167, 0.1662, 0.0545], ["Ga", 0.3337, 0.5001, 0.055], ["Ga", 0.4997, 0.834, 0.0552], ["Ga", 0.5, 0.3331, 0.0547], ["Ga", 0.6659, 0.6664, 0.0552], ["Ga", 0.8334, 0.0001, 0.0553], ["Ga", 0.6661, 0.1663, 0.055], ["Ga", 0.8324, 0.4995, 0.0551], ["Ga", 0.0004, 0.8341, 0.0549], ["Ga", 0.9991, 0.3331, 0.0558], ["N", 0.0, 0.5, 0.0686], ["N", 0.1667, 0.8333, 0.0686], ["N", 0.0, 0.0, 0.0686], ["N", 0.1667, 0.3333, 0.0686], ["N", 0.3333, 0.6667, 0.0686], ["N", 0.3333, 0.1667, 0.0686], ["N", 0.5, 0.5, 0.0686], ["N", 0.6667, 0.8333, 0.0686], ["N", 0.5, 0.0, 0.0686], ["N", 0.6667, 0.3333, 0.0686], ["N", 0.8333, 0.6667, 0.0686], ["N", 0.8333, 0.1667, 0.0686], ["Ga", 0.0, 0.5, 0.1101], ["Ga", 0.1667, 0.8333, 0.1101], ["Ga", 0.0, 0.0, 0.1101], ["Ga", 0.1667, 0.3333, 0.1101], ["Ga", 0.3333, 0.6667, 0.1101], ["Ga", 0.3333, 0.1667, 0.1101], ["Ga", 0.5, 0.5, 0.1101], ["Ga", 0.6667, 0.8333, 0.1101], ["Ga", 0.5, 0.0, 0.1101], ["Ga", 0.6667, 0.3333, 0.1101], ["Ga", 0.8333, 0.6667, 0.1101], ["Ga", 0.8333, 0.1667, 0.1101], ["N", 0.1667, 0.6667, 0.1236], ["N", 0.3333, 1.0, 0.1236], ["N", 0.1667, 0.1667, 0.1236], ["N", 0.3333, 0.5, 0.1236], ["N", 0.5, 0.8333, 0.1236], ["N", 0.5, 0.3333, 0.1236], ["N", 0.6667, 0.6667, 0.1236], ["N", 0.8333, 1.0, 0.1236], ["N", 0.6667, 0.1667, 0.1236], ["N", 0.8333, 0.5, 0.1236], ["N", 0.0, 0.8333, 0.1236], ["N", 1.0, 0.3333, 0.1236], ["Ga", 0.1667, 0.6667, 0.1651], ["Ga", 0.3333, 1.0, 0.1651], ["Ga", 0.1667, 0.1667, 0.1651], ["Ga", 0.3333, 0.5, 0.1651], ["Ga", 0.5, 0.8333, 0.1651], ["Ga", 0.5, 0.3333, 0.1651], ["Ga", 0.6667, 0.6667, 0.1651], ["Ga", 0.8333, 1.0, 0.1651], ["Ga", 0.6667, 0.1667, 0.1651], ["Ga", 0.8333, 0.5, 0.1651], ["Ga", 0.0, 0.8333, 0.1651], ["Ga", 1.0, 0.3333, 0.1651], ["N", 0.0, 0.5, 0.1787], ["N", 0.1667, 0.8333, 0.1787], ["N", 0.0, 0.0, 0.1787], ["N", 0.1667, 0.3333, 0.1787], ["N", 0.3333, 0.6667, 0.1787], ["N", 0.3333, 0.1667, 0.1787], ["N", 0.5, 0.5, 0.1787], ["N", 0.6667, 0.8333, 0.1787], ["N", 0.5, 0.0, 0.1787], ["N", 0.6667, 0.3333, 0.1787], ["N", 0.8333, 0.6667, 0.1787], ["N", 0.8333, 0.1667, 0.1787], ["Ga", 0.0, 0.5, 0.2201], ["Ga", 0.1667, 0.8333, 0.2201], ["Ga", 0.0, 0.0, 0.2201], ["Ga", 0.1667, 0.3333, 0.2201], ["Ga", 0.3333, 0.6667, 0.2201], ["Ga", 0.3333, 0.1667, 0.2201], ["Ga", 0.5, 0.5, 0.2201], ["Ga", 0.6667, 0.8333, 0.2201], ["Ga", 0.5, 0.0, 0.2201], ["Ga", 0.6667, 0.3333, 0.2201], ["Ga", 0.8333, 0.6667, 0.2201], ["Ga", 0.8333, 0.1667, 0.2201], ["N", 0.1667, 0.6667, 0.2337], ["N", 0.3333, 1.0, 0.2337], ["N", 0.1667, 0.1667, 0.2337], ["N", 0.3333, 0.5, 0.2337], ["N", 0.5, 0.8333, 0.2337], ["N", 0.5, 0.3333, 0.2337], ["N", 0.6667, 0.6667, 0.2337], ["N", 0.8333, 1.0, 0.2337], ["N", 0.6667, 0.1667, 0.2337], ["N", 0.8333, 0.5, 0.2337], ["N", 0.0, 0.8333, 0.2337], ["N", 1.0, 0.3333, 0.2337], ["H", 0.3333, 1.0, 0.2553], ["H", 0.1667, 0.1667, 0.2553], ["H", 0.3333, 0.5, 0.2553], ["H", 0.5, 0.8333, 0.2553], ["H", 0.6667, 0.6667, 0.2553], ["H", 0.6667, 0.1667, 0.2553], ["H", 0.8333, 0.5, 0.2553], ["H", 0.0, 0.8333, 0.2553], ["H", 1.0, 0.3333, 0.2553], ["O", 0.1619, 0.8426, 0.6356], ["O", 0.0179, 0.5133, 0.6326], ["O", 0.9769, 0.6487, 0.7363], ["O", 0.473, 0.5897, 0.7352], ["O", 0.4978, 0.1703, 0.7605], ["Zr", 0.3213, 0.5933, 0.7113], ["O", 0.6793, 0.4572, 0.7319], ["O", 0.5201, 0.4089, 0.684], ["O", 0.7292, 0.4629, 0.9132], ["O", 0.6494, 0.8895, 0.851], ["O", 0.7822, 0.3645, 0.6719], ["Dy", 0.5168, 0.2801, 0.802], ["O", 0.971, 0.9915, 0.637], ["O", 0.6203, 0.7799, 0.7989], ["Zr", 0.5056, 0.2631, 0.717], ["O", 0.9584, 0.1961, 0.685], ["Zr", 0.8368, 0.9921, 0.6654], ["Zr", 0.8604, 0.9447, 0.7569], ["Zr", 0.503, 0.7925, 0.9293], ["O", 0.6332, 0.98, 0.909], ["Zr", 0.6482, 0.1564, 0.6607], ["O", 0.174, 0.8489, 0.9608], ["O", 0.84, 0.4235, 0.8543], ["O", 0.0028, 0.5123, 0.9625], ["O", 0.1799, 0.4146, 0.7395], ["O", 0.1253, 0.3363, 0.9637], ["O", 0.9316, 0.9576, 0.8553], ["O", 0.2794, 0.1708, 0.7965], ["Zr", 0.2991, 0.4425, 0.8808], ["Zr", 0.472, 0.7447, 0.8296], ["O", 0.3157, 0.1676, 0.6342], ["O", 0.1066, 0.8249, 0.6876], ["Zr", 0.3471, 0.1737, 0.8731], ["Zr", 0.8542, 0.4574, 0.7125], ["O", 0.8515, 0.2102, 0.9083], ["O", 0.3621, 0.1739, 0.9592], ["Zr", 0.519, 0.3483, 0.9368], ["O", 0.1482, 0.4853, 0.8599], ["O", 0.3415, 0.266, 0.7351], ["Dy", 0.132, 0.2324, 0.7156], ["O", 0.7306, 0.6261, 0.8571], ["O", 0.5069, 0.4733, 0.6321], ["O", 0.3285, 0.769, 0.6936], ["Zr", 0.2621, 0.014, 0.6699], ["Zr", 0.1815, 0.7901, 0.727], ["O", 0.3522, 0.8522, 0.9118], ["O", 0.6126, 0.4981, 0.7928], ["O", 0.683, 0.2328, 0.7173], ["O", 0.0771, 0.3282, 0.803], ["O", 0.643, 0.745, 0.9126], ["Zr", 0.044, 0.8987, 0.8798], ["Zr", 0.2571, 0.08, 0.7582], ["Dy", 0.223, 0.7021, 0.8786], ["Zr", 0.4814, 0.8086, 0.6601], ["O", 0.8996, 0.3879, 0.7502], ["Zr", 0.5404, 0.6101, 0.7743], ["O", 0.8393, 0.6338, 0.632], ["O", 0.9158, 0.0022, 0.9081], ["O", 0.8244, 0.1647, 0.9616], ["Dy", 0.7929, 0.79, 0.8254], ["O", 0.6564, 0.8325, 0.9621], ["O", 0.7405, 0.7333, 0.7541], ["Dy", 0.6763, 0.6596, 0.7087], ["O", 0.824, 0.6027, 0.6845], ["O", 0.9232, 0.7218, 0.8051], ["Dy", 0.0869, 0.1452, 0.8227], ["O", 0.2351, 0.2613, 0.8591], ["O", 0.2161, 0.03, 0.9042], ["O", 0.4324, 0.3667, 0.8981], ["Dy", 0.1386, 0.7986, 0.8148], ["Zr", 0.1726, 0.5135, 0.9386], ["Zr", 0.6742, 0.1547, 0.932], ["O", 0.5027, 0.6706, 0.6846], ["O", 0.0693, 0.5836, 0.9124], ["Zr", 0.0313, 0.3676, 0.6594], ["O", 0.5057, 0.9969, 0.9585], ["Zr", 0.1643, 0.4976, 0.7758], ["O", 0.669, 0.8502, 0.6367], ["O", 0.7292, 0.3133, 0.7943], ["O", 0.4333, 0.5925, 0.8546], ["Zr", 0.0115, 0.6696, 0.6585], ["O", 0.9673, 0.0079, 0.9605], ["O", 0.4992, 0.9936, 0.6349], ["O", 0.2237, 0.1641, 0.682], ["O", 0.7662, 0.0561, 0.7571], ["O", 0.4718, 0.1421, 0.6793], ["O", 0.9255, 0.9776, 0.7963], ["O", 0.3377, 0.6646, 0.9614], ["O", 0.8406, 0.1897, 0.6362], ["Zr", 0.9836, 0.178, 0.9355], ["O", 0.5037, 0.4808, 0.9612], ["Zr", 0.7176, 0.2059, 0.7581], ["O", 0.3484, 0.6766, 0.6329], ["Zr", 0.6764, 0.4655, 0.6531], ["O", 0.0691, 0.7523, 0.862], ["O", 0.2296, 0.42, 0.6833], ["Zr", 0.9128, 0.5892, 0.9335], ["O", 0.0639, 0.053, 0.7448], ["O", 0.3232, 0.792, 0.8356], ["O", 0.1955, 0.8778, 0.7688], ["O", 0.667, 0.3158, 0.9599], ["O", 0.6537, 0.9973, 0.6786], ["Dy", 0.845, 0.5478, 0.7767], ["Zr", 0.6925, 0.4507, 0.8697], ["O", 0.168, 0.3398, 0.6327], ["Zr", 0.8106, 0.8247, 0.9366], ["O", 0.8316, 0.6756, 0.9621], ["Zr", 0.7983, 0.0326, 0.8764], ["O", 0.9398, 0.7647, 0.9132], ["O", 0.3582, 0.5856, 0.7941], ["O", 0.3383, 0.6102, 0.9084], ["O", 0.2512, 0.6696, 0.7456], ["O", 0.0429, 0.5294, 0.6873], ["O", 0.5241, 0.2782, 0.8495], ["O", 0.6334, 0.2984, 0.6293], ["O", 0.1416, 0.3449, 0.912], ["O", 0.0507, 0.5603, 0.8019], ["Zr", 0.3225, 0.9847, 0.936], ["O", 0.8233, 0.8857, 0.7006], ["Zr", 0.9822, 0.39, 0.8354], ["Zr", 0.3314, 0.3401, 0.656], ["O", 0.2955, 0.0079, 0.7186], ["O", 0.9129, 0.1898, 0.8489], ["O", 0.2065, 0.0164, 0.8477], ["O", 0.5074, 0.1687, 0.9123]]}, "structure_after_r2scan": {"lattice_angstrom": [[9.567, 5.524, 0.0], [-9.567, 5.524, 0.0], [0.0, 0.0, 47.194]], "sites_fractional": [["Ga", 0.0024, 0.5022, 0.5932], ["Ga", 0.1695, 0.8368, 0.5957], ["Ga", 0.9983, 0.9998, 0.5981], ["Ga", 0.1669, 0.3327, 0.5929], ["Ga", 0.3348, 0.6674, 0.5946], ["Ga", 0.3339, 0.1668, 0.5948], ["Ga", 0.5022, 0.4997, 0.5929], ["Ga", 0.6691, 0.8362, 0.597], ["Ga", 0.5004, 0.9977, 0.5952], ["Ga", 0.6632, 0.3271, 0.5908], ["Ga", 0.8365, 0.666, 0.593], ["Ga", 0.8353, 0.1688, 0.596], ["N", 0.169, 0.6706, 0.581], ["N", 0.3355, 0.0011, 0.5817], ["N", 0.1646, 0.1636, 0.5816], ["N", 0.3348, 0.5002, 0.5807], ["N", 0.5031, 0.8336, 0.5811], ["N", 0.4976, 0.3314, 0.5794], ["N", 0.6695, 0.6695, 0.5818], ["N", 0.8346, 0.002, 0.5822], ["N", 0.6677, 0.1618, 0.5805], ["N", 0.833, 0.4969, 0.5799], ["N", 0.002, 0.836, 0.5818], ["N", 0.0004, 0.3339, 0.5809], ["Ga", 0.1676, 0.668, 0.5397], ["Ga", 0.3338, 0.0001, 0.54], ["Ga", 0.1657, 0.1652, 0.5401], ["Ga", 0.3334, 0.5004, 0.5394], ["Ga", 0.5011, 0.8337, 0.5401], ["Ga", 0.4988, 0.3326, 0.5387], ["Ga", 0.6671, 0.6681, 0.5399], ["Ga", 0.8336, 0.0002, 0.5407], ["Ga", 0.6669, 0.1647, 0.5394], ["Ga", 0.8337, 0.4999, 0.5389], ["Ga", 0.001, 0.8349, 0.5402], ["Ga", 0.9993, 0.3328, 0.5395], ["N", 0.0, 0.5, 0.5259], ["N", 0.1667, 0.8333, 0.5259], ["N", 0.0, 0.0, 0.5259], ["N", 0.1667, 0.3333, 0.5259], ["N", 0.3333, 0.6667, 0.5259], ["N", 0.3333, 0.1667, 0.5259], ["N", 0.5, 0.5, 0.5259], ["N", 0.6667, 0.8333, 0.5259], ["N", 0.5, 0.0, 0.5259], ["N", 0.6667, 0.3333, 0.5259], ["N", 0.8333, 0.6667, 0.5259], ["N", 0.8333, 0.1667, 0.5259], ["Ga", 0.0, 0.5, 0.4844], ["Ga", 0.1667, 0.8333, 0.4844], ["Ga", 0.0, 0.0, 0.4844], ["Ga", 0.1667, 0.3333, 0.4844], ["Ga", 0.3333, 0.6667, 0.4844], ["Ga", 0.3333, 0.1667, 0.4844], ["Ga", 0.5, 0.5, 0.4844], ["Ga", 0.6667, 0.8333, 0.4844], ["Ga", 0.5, 0.0, 0.4844], ["Ga", 0.6667, 0.3333, 0.4844], ["Ga", 0.8333, 0.6667, 0.4844], ["Ga", 0.8333, 0.1667, 0.4844], ["N", 0.1667, 0.6667, 0.4709], ["N", 0.3333, 1.0, 0.4709], ["N", 0.1667, 0.1667, 0.4709], ["N", 0.3333, 0.5, 0.4709], ["N", 0.5, 0.8333, 0.4709], ["N", 0.5, 0.3333, 0.4709], ["N", 0.6667, 0.6667, 0.4709], ["N", 0.8333, 1.0, 0.4709], ["N", 0.6667, 0.1667, 0.4709], ["N", 0.8333, 0.5, 0.4709], ["N", 0.0, 0.8333, 0.4709], ["N", 1.0, 0.3333, 0.4709], ["Ga", 0.1667, 0.6667, 0.4294], ["Ga", 0.3333, 1.0, 0.4294], ["Ga", 0.1667, 0.1667, 0.4294], ["Ga", 0.3333, 0.5, 0.4294], ["Ga", 0.5, 0.8333, 0.4294], ["Ga", 0.5, 0.3333, 0.4294], ["Ga", 0.6667, 0.6667, 0.4294], ["Ga", 0.8333, 1.0, 0.4294], ["Ga", 0.6667, 0.1667, 0.4294], ["Ga", 0.8333, 0.5, 0.4294], ["Ga", 0.0, 0.8333, 0.4294], ["Ga", 1.0, 0.3333, 0.4294], ["N", 0.0, 0.5, 0.4159], ["N", 0.1667, 0.8333, 0.4159], ["N", 0.0, 0.0, 0.4159], ["N", 0.1667, 0.3333, 0.4159], ["N", 0.3333, 0.6667, 0.4159], ["N", 0.3333, 0.1667, 0.4159], ["N", 0.5, 0.5, 0.4159], ["N", 0.6667, 0.8333, 0.4159], ["N", 0.5, 0.0, 0.4159], ["N", 0.6667, 0.3333, 0.4159], ["N", 0.8333, 0.6667, 0.4159], ["N", 0.8333, 0.1667, 0.4159], ["Ga", 0.0, 0.5, 0.3744], ["Ga", 0.1667, 0.8333, 0.3744], ["Ga", 0.0, 0.0, 0.3744], ["Ga", 0.1667, 0.3333, 0.3744], ["Ga", 0.3333, 0.6667, 0.3744], ["Ga", 0.3333, 0.1667, 0.3744], ["Ga", 0.5, 0.5, 0.3744], ["Ga", 0.6667, 0.8333, 0.3744], ["Ga", 0.5, 0.0, 0.3744], ["Ga", 0.6667, 0.3333, 0.3744], ["Ga", 0.8333, 0.6667, 0.3744], ["Ga", 0.8333, 0.1667, 0.3744], ["N", 0.1667, 0.6667, 0.3608], ["N", 0.3333, 1.0, 0.3608], ["N", 0.1667, 0.1667, 0.3608], ["N", 0.3333, 0.5, 0.3608], ["N", 0.5, 0.8333, 0.3608], ["N", 0.5, 0.3333, 0.3608], ["N", 0.6667, 0.6667, 0.3608], ["N", 0.8333, 1.0, 0.3608], ["N", 0.6667, 0.1667, 0.3608], ["N", 0.8333, 0.5, 0.3608], ["N", 0.0, 0.8333, 0.3608], ["N", 1.0, 0.3333, 0.3608], ["H", 0.3333, 1.0, 0.3392], ["H", 0.1667, 0.1667, 0.3392], ["H", 0.3333, 0.5, 0.3392], ["H", 0.5, 0.8333, 0.3392], ["H", 0.6667, 0.6667, 0.3392], ["H", 0.6667, 0.1667, 0.3392], ["H", 0.8333, 0.5, 0.3392], ["H", 0.0, 0.8333, 0.3392], ["H", 1.0, 0.3333, 0.3392], ["Ga", 0.9984, 0.4999, 0.0015], ["Ga", 0.1655, 0.8338, 0.9993], ["Ga", 0.9973, 0.0011, 0.9992], ["Ga", 0.163, 0.3337, 0.0015], ["Ga", 0.334, 0.6679, 0.0007], ["Ga", 0.3364, 0.1685, 0.9986], ["Ga", 0.4998, 0.4994, 0.9994], ["Ga", 0.6648, 0.8346, 0.0008], ["Ga", 0.5006, 0.9995, 0.9988], ["Ga", 0.6664, 0.3309, 0.9994], ["Ga", 0.8309, 0.6673, 0.0011], ["Ga", 0.832, 0.1661, 0.0008], ["N", 0.1666, 0.668, 0.0137], ["N", 0.3347, 0.001, 0.0127], ["N", 0.1677, 0.1665, 0.0123], ["N", 0.3331, 0.4997, 0.0135], ["N", 0.4987, 0.8347, 0.0137], ["N", 0.5011, 0.3329, 0.0134], ["N", 0.6643, 0.6669, 0.0137], ["N", 0.8322, 0.0003, 0.0142], ["N", 0.6647, 0.1648, 0.0134], ["N", 0.8306, 0.4995, 0.0135], ["N", 0.9995, 0.8354, 0.0132], ["N", 0.9959, 0.3329, 0.0149], ["Ga", 0.167, 0.6674, 0.055], ["Ga", 0.334, 0.0004, 0.0543], ["Ga", 0.1671, 0.1662, 0.0544], ["Ga", 0.3338, 0.5001, 0.0549], ["Ga", 0.4999, 0.8341, 0.055], ["Ga", 0.5001, 0.3331, 0.0546], ["Ga", 0.666, 0.6665, 0.055], ["Ga", 0.8334, 0.0001, 0.0551], ["Ga", 0.6661, 0.1663, 0.0548], ["Ga", 0.8325, 0.4995, 0.055], ["Ga", 0.0004, 0.8341, 0.0547], ["Ga", 0.9991, 0.3331, 0.0556], ["N", 0.0, 0.5, 0.0686], ["N", 0.1667, 0.8333, 0.0686], ["N", 0.0, 0.0, 0.0686], ["N", 0.1667, 0.3333, 0.0686], ["N", 0.3333, 0.6667, 0.0686], ["N", 0.3333, 0.1667, 0.0686], ["N", 0.5, 0.5, 0.0686], ["N", 0.6667, 0.8333, 0.0686], ["N", 0.5, 0.0, 0.0686], ["N", 0.6667, 0.3333, 0.0686], ["N", 0.8333, 0.6667, 0.0686], ["N", 0.8333, 0.1667, 0.0686], ["Ga", 0.0, 0.5, 0.1101], ["Ga", 0.1667, 0.8333, 0.1101], ["Ga", 0.0, 0.0, 0.1101], ["Ga", 0.1667, 0.3333, 0.1101], ["Ga", 0.3333, 0.6667, 0.1101], ["Ga", 0.3333, 0.1667, 0.1101], ["Ga", 0.5, 0.5, 0.1101], ["Ga", 0.6667, 0.8333, 0.1101], ["Ga", 0.5, 0.0, 0.1101], ["Ga", 0.6667, 0.3333, 0.1101], ["Ga", 0.8333, 0.6667, 0.1101], ["Ga", 0.8333, 0.1667, 0.1101], ["N", 0.1667, 0.6667, 0.1236], ["N", 0.3333, 1.0, 0.1236], ["N", 0.1667, 0.1667, 0.1236], ["N", 0.3333, 0.5, 0.1236], ["N", 0.5, 0.8333, 0.1236], ["N", 0.5, 0.3333, 0.1236], ["N", 0.6667, 0.6667, 0.1236], ["N", 0.8333, 1.0, 0.1236], ["N", 0.6667, 0.1667, 0.1236], ["N", 0.8333, 0.5, 0.1236], ["N", 0.0, 0.8333, 0.1236], ["N", 1.0, 0.3333, 0.1236], ["Ga", 0.1667, 0.6667, 0.1651], ["Ga", 0.3333, 1.0, 0.1651], ["Ga", 0.1667, 0.1667, 0.1651], ["Ga", 0.3333, 0.5, 0.1651], ["Ga", 0.5, 0.8333, 0.1651], ["Ga", 0.5, 0.3333, 0.1651], ["Ga", 0.6667, 0.6667, 0.1651], ["Ga", 0.8333, 1.0, 0.1651], ["Ga", 0.6667, 0.1667, 0.1651], ["Ga", 0.8333, 0.5, 0.1651], ["Ga", 0.0, 0.8333, 0.1651], ["Ga", 1.0, 0.3333, 0.1651], ["N", 0.0, 0.5, 0.1787], ["N", 0.1667, 0.8333, 0.1787], ["N", 0.0, 0.0, 0.1787], ["N", 0.1667, 0.3333, 0.1787], ["N", 0.3333, 0.6667, 0.1787], ["N", 0.3333, 0.1667, 0.1787], ["N", 0.5, 0.5, 0.1787], ["N", 0.6667, 0.8333, 0.1787], ["N", 0.5, 0.0, 0.1787], ["N", 0.6667, 0.3333, 0.1787], ["N", 0.8333, 0.6667, 0.1787], ["N", 0.8333, 0.1667, 0.1787], ["Ga", 0.0, 0.5, 0.2201], ["Ga", 0.1667, 0.8333, 0.2201], ["Ga", 0.0, 0.0, 0.2201], ["Ga", 0.1667, 0.3333, 0.2201], ["Ga", 0.3333, 0.6667, 0.2201], ["Ga", 0.3333, 0.1667, 0.2201], ["Ga", 0.5, 0.5, 0.2201], ["Ga", 0.6667, 0.8333, 0.2201], ["Ga", 0.5, 0.0, 0.2201], ["Ga", 0.6667, 0.3333, 0.2201], ["Ga", 0.8333, 0.6667, 0.2201], ["Ga", 0.8333, 0.1667, 0.2201], ["N", 0.1667, 0.6667, 0.2337], ["N", 0.3333, 1.0, 0.2337], ["N", 0.1667, 0.1667, 0.2337], ["N", 0.3333, 0.5, 0.2337], ["N", 0.5, 0.8333, 0.2337], ["N", 0.5, 0.3333, 0.2337], ["N", 0.6667, 0.6667, 0.2337], ["N", 0.8333, 1.0, 0.2337], ["N", 0.6667, 0.1667, 0.2337], ["N", 0.8333, 0.5, 0.2337], ["N", 0.0, 0.8333, 0.2337], ["N", 1.0, 0.3333, 0.2337], ["H", 0.3333, 1.0, 0.2553], ["H", 0.1667, 0.1667, 0.2553], ["H", 0.3333, 0.5, 0.2553], ["H", 0.5, 0.8333, 0.2553], ["H", 0.6667, 0.6667, 0.2553], ["H", 0.6667, 0.1667, 0.2553], ["H", 0.8333, 0.5, 0.2553], ["H", 0.0, 0.8333, 0.2553], ["H", 1.0, 0.3333, 0.2553], ["O", 0.1643, 0.8436, 0.6354], ["O", 0.0219, 0.5144, 0.6324], ["O", 0.9794, 0.6482, 0.7363], ["O", 0.4761, 0.5895, 0.7348], ["O", 0.5012, 0.17, 0.7599], ["Zr", 0.3247, 0.5941, 0.7111], ["O", 0.6828, 0.4577, 0.7316], ["O", 0.5242, 0.4096, 0.6838], ["O", 0.7305, 0.4596, 0.9127], ["O", 0.6511, 0.8892, 0.8503], ["O", 0.7892, 0.3678, 0.6713], ["Dy", 0.521, 0.2785, 0.8019], ["O", 0.9756, 0.9942, 0.6368], ["O", 0.6233, 0.7772, 0.7987], ["Zr", 0.5086, 0.2635, 0.7168], ["O", 0.9635, 0.1965, 0.6845], ["Zr", 0.8407, 0.9934, 0.6652], ["Zr", 0.8646, 0.9437, 0.7562], ["Zr", 0.5053, 0.792, 0.9291], ["O", 0.6339, 0.9796, 0.9087], ["Zr", 0.6525, 0.1585, 0.6606], ["O", 0.1758, 0.8487, 0.9606], ["O", 0.8422, 0.4243, 0.8529], ["O", 0.0047, 0.5122, 0.9624], ["O", 0.1832, 0.4149, 0.7392], ["O", 0.1282, 0.3366, 0.9635], ["O", 0.9332, 0.9553, 0.8549], ["O", 0.2831, 0.1699, 0.7962], ["Zr", 0.2987, 0.4401, 0.8807], ["Zr", 0.4739, 0.7443, 0.8288], ["O", 0.3205, 0.1709, 0.634], ["O", 0.1113, 0.8253, 0.6874], ["Zr", 0.3491, 0.1724, 0.8728], ["Zr", 0.858, 0.4589, 0.7123], ["O", 0.8528, 0.2094, 0.9081], ["O", 0.3644, 0.1726, 0.9591], ["Zr", 0.5208, 0.3472, 0.9365], ["O", 0.147, 0.4823, 0.8602], ["O", 0.3446, 0.2661, 0.7348], ["Dy", 0.1349, 0.232, 0.7155], ["O", 0.7298, 0.6215, 0.8561], ["O", 0.5108, 0.4761, 0.6319], ["O", 0.3336, 0.7703, 0.6932], ["Zr", 0.2658, 0.0153, 0.6698], ["Zr", 0.184, 0.7902, 0.727], ["O", 0.3539, 0.8501, 0.9116], ["O", 0.6153, 0.4948, 0.792], ["O", 0.6875, 0.2345, 0.7166], ["O", 0.0824, 0.3282, 0.8028], ["O", 0.6468, 0.747, 0.9121], ["Zr", 0.0465, 0.896, 0.8791], ["Zr", 0.2617, 0.0806, 0.7579], ["Dy", 0.2262, 0.7001, 0.878], ["Zr", 0.4853, 0.8101, 0.6602], ["O", 0.9031, 0.3874, 0.7498], ["Zr", 0.5433, 0.6082, 0.7738], ["O", 0.8429, 0.6346, 0.6317], ["O", 0.917, 0.0021, 0.9079], ["O", 0.8259, 0.1642, 0.9613], ["Dy", 0.7962, 0.7893, 0.8248], ["O", 0.6592, 0.8321, 0.9619], ["O", 0.7422, 0.7326, 0.7537], ["Dy", 0.6785, 0.6591, 0.7086], ["O", 0.827, 0.6037, 0.6842], ["O", 0.9255, 0.7205, 0.8046], ["Dy", 0.091, 0.1431, 0.8222], ["O", 0.2374, 0.2605, 0.8589], ["O", 0.2182, 0.0259, 0.9038], ["O", 0.434, 0.3648, 0.8978], ["Dy", 0.1408, 0.7959, 0.814], ["Zr", 0.1748, 0.5143, 0.9385], ["Zr", 0.6769, 0.1548, 0.9316], ["O", 0.506, 0.6708, 0.6844], ["O", 0.0723, 0.585, 0.9122], ["Zr", 0.0348, 0.3694, 0.6594], ["O", 0.5074, 0.996, 0.9583], ["Zr", 0.1671, 0.4971, 0.7755], ["O", 0.673, 0.8503, 0.6365], ["O", 0.732, 0.3113, 0.7937], ["O", 0.4305, 0.5934, 0.8546], ["Zr", 0.0152, 0.6705, 0.6583], ["O", 0.9695, 0.0079, 0.9604], ["O", 0.5045, 0.9954, 0.6347], ["O", 0.2289, 0.1667, 0.6818], ["O", 0.7723, 0.0568, 0.7563], ["O", 0.4756, 0.1426, 0.679], ["O", 0.9295, 0.9759, 0.7957], ["O", 0.3394, 0.6649, 0.9614], ["O", 0.8439, 0.1908, 0.636], ["Zr", 0.9852, 0.1779, 0.9351], ["O", 0.5054, 0.4792, 0.9611], ["Zr", 0.7214, 0.2049, 0.7574], ["O", 0.3526, 0.6795, 0.6327], ["Zr", 0.6802, 0.4677, 0.653], ["O", 0.0724, 0.7506, 0.8614], ["O", 0.233, 0.4209, 0.6831], ["Zr", 0.914, 0.5872, 0.933], ["O", 0.0684, 0.0528, 0.7442], ["O", 0.3257, 0.7922, 0.835], ["O", 0.1994, 0.8783, 0.7685], ["O", 0.6688, 0.3159, 0.9597], ["O", 0.6583, 0.9989, 0.6783], ["Dy", 0.847, 0.5447, 0.7766], ["Zr", 0.6945, 0.4481, 0.8692], ["O", 0.171, 0.3411, 0.6326], ["Zr", 0.8138, 0.8248, 0.9363], ["O", 0.8334, 0.6745, 0.9617], ["Zr", 0.799, 0.0298, 0.8758], ["O", 0.9393, 0.7619, 0.9125], ["O", 0.3617, 0.5859, 0.7934], ["O", 0.3401, 0.6085, 0.9086], ["O", 0.2544, 0.6701, 0.7452], ["O", 0.0479, 0.5312, 0.6873], ["O", 0.5258, 0.2741, 0.8492], ["O", 0.6372, 0.3007, 0.6293], ["O", 0.1421, 0.3448, 0.9118], ["O", 0.0525, 0.5596, 0.8014], ["Zr", 0.3248, 0.9833, 0.9356], ["O", 0.8263, 0.886, 0.7004], ["Zr", 0.984, 0.387, 0.8349], ["Zr", 0.3352, 0.3426, 0.6559], ["O", 0.299, 0.0084, 0.7181], ["O", 0.9118, 0.1867, 0.8483], ["O", 0.2075, 0.0161, 0.8472], ["O", 0.5078, 0.1664, 0.9123]]}, "definitions": "The barrier for holes is the channel's valence edge less the insulator's, and that for electrons is the insulator's conduction edge less the channel's. By our own rule, the glass's valence edge passes over one filled level for every 20 anions, which in oxides usually puts it 0.2 to 0.7 eV under the highest, and with nitrogen can put it further. Its conduction edge passes over up to as many empty levels that are spread over fewer than ten atoms.", "run_times": ["r²SCAN and HSE06 on the channel's crystal in our DFT code (4 atoms): 11 s on 16 vCPUs (Intel Xeon).", "melt, quench and vibrations of the glass with PET-MAD, 6 runs (87 atoms): 857 to 2,019 s each on 4 vCPUs (AMD EPYC, Intel Xeon).", "r²SCAN relaxation of the glass in our DFT code, 6 runs (87 atoms): 115 to 360 s each on 16 vCPUs (AMD EPYC, Intel Xeon).", "levels of the glass in our DFT code, once with HSE06 and twice with dielectric-dependent PBE0, 6 runs (87 atoms): 137 to 393 s each on 16 vCPUs (AMD EPYC, Intel Xeon).", "melt and quench of the insulator on the channel with PET-MAD, 10 runs (293 atoms): 800 to 1,770 s each on 16 vCPUs (AMD EPYC, Intel Xeon).", "r²SCAN relaxation of the stack in our DFT code, 10 runs (383 atoms): 361 to 1,675 s each on 16 vCPUs (AMD EPYC, Intel Xeon)."]}